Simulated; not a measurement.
{"formula": "Sr2PdCu3Sn4", "space_group": "P-4m2", "property": "Bader charges", "method": {"name": "r²SCAN, with Bader's analysis of the density", "program": "our DFT code", "known_error": "In our tests on over 100 crystals, our DFT code's and VASP's mean charges of an element differed by 0.01 e in the median, and by about 0.3 e at most, in perchlorates, where our DFT code's match a calculation with all the electrons."}, "notes": ["Sites are numbered by element in the order of the structure's list, and are given only where an element's atoms differ by 0.05 e or more.", "A Bader charge is not an oxidation state: in a salt it's usually smaller, and in an alloy it also counts how the atoms share the space.", "Our own script averages the atoms' charges, and gives any maximum of the density on a bond between two like atoms of a non-metal or metalloid to those atoms.", "Electrons between the atoms, as in an electride, count as an atom's unless the density has a maximum there.", "The values leave out spin–orbit coupling."], "values": {"mean_charges_e": {"Sr": 1.4, "Pd": -0.83, "Cu": -0.41, "Sn": -0.19}, "charges_of_unlike_sites_e": {"Cu1": -0.31, "Cu2": -0.46}, "mean_basin_volumes_Å3": {"Sr": 19.5, "Pd": 23.1, "Cu": 18.6, "Sn": 26.6}}, "structure": {"cell": {"a": 4.573, "c": 10.736}, "sites": [["Sr", "2g", 0, 0.5, 0.2422], ["Pd", "1a", 0, 0, 0], ["Cu", "1b", 0.5, 0.5, 0], ["Cu", "2g", 0, 0.5, 0.6326], ["Sn", "1c", 0.5, 0.5, 0.5], ["Sn", "1d", 0, 0, 0.5], ["Sn", "2g", 0, 0.5, 0.8759]], "relaxed_in": "r²SCAN", "starting_structure": "a calculated one from the Alexandria database"}, "ground_state": {"method": "r²SCAN", "program": "our DFT code", "energy_above_hull_meV_per_atom": 31, "magnetic_order": "none"}, "run_times": {"this_property": ["Our DFT code, r²SCAN single point with Bader charges (10 atoms, 384 k-points): 52 s on 4 vCPUs (AMD EPYC)."]}}